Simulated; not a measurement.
{"formula": "Ru2HfSi", "space_group": "Fm-3m", "property": "point defect", "of": {"defect": "Sb on Si's site"}, "method": {"name": "r²SCAN supercell at one k-point, searched from several starting structures in PBEsol, corrected for its size, and set against HSE06's band edges", "program": "VASP 6.6.1, with our DFT code for the band edges and the permittivity, and pydefect 0.10.1 for the correction"}, "notes": ["Only the nearest neighbours are listed, so longer bonds may be left out.", "The remaining notes are on the crystal's structure and ground state.", "In an intermetallic compound, boride, carbide or silicide of a transition metal, the gap in r²SCAN can be too wide as well as too narrow."], "caution": "Some of these results are doubtful; see the notes after them.", "structure": {"cell": {"a": 6.146}, "sites": [["Ru", "8c", 0.25, 0.25, 0.25], ["Hf", "4a", 0, 0, 0], ["Si", "4b", 0.5, 0.5, 0.5]], "relaxed_in": "r²SCAN", "starting_structure": "a calculated one from the Open Quantum Materials Database"}, "values": {"host_band_gap_eV": 0.84, "stable_charges": [1, 0], "transition_levels": [{"charges": "+1/0", "above_valence_band_eV": 0.84, "below_conduction_band_eV": 0.0, "kind": "shallow donor"}], "formation_energy_with_fermi_level_at_valence_band_top_eV": {"+1": 0.36, "0": 1.19}, "formation_energy_with_fermi_level_in_mid_gap_eV": 0.78, "growth_for_these_energies": {"favours_the_defect": "most", "chemical_potentials_from_elements_at_0_K_eV": {"Sb": -0.43, "Si": -1.45}, "in_equilibrium_with": ["elemental Ru", "solid Hf₂Ru₃Sb₂ from OQMD"]}}, "ground_state": {"method": "r²SCAN", "program": "our DFT code", "energy_above_hull_meV_per_atom": 0, "magnetic_order": "none"}, "notes_on_the_results": {"notes": ["Charges from +1 to −1 were calculated, in a supercell of 52 atoms whose images lie 9.7 Å apart. There, at one mean-value k-point, away from Γ, VASP relaxed ten defect structures with PBEsol, and then, with r²SCAN, the best at each charge that the defect held. A relaxation stops, often at its first step in the second functional, once it is predicted to gain under 4 meV more in the first or 8 meV in the second, and that gain is counted. One that runs out of steps may have up to 50 meV left. The size correction (after Kumagai and Oba) uses a static permittivity of 54. Across a direct gap of only 0.43 eV that permittivity may be too large, and so the correction too small.", "Aligned by the mean electrostatic potential, HSE06's valence-band top lies 0.17 eV below r²SCAN's, and its conduction-band bottom 0.32 eV above r²SCAN's, whose gap is 0.35 eV with the supercell's settings. These values leave out spin–orbit coupling, which narrows the ground state's gap by 0.04 eV. Unless it is said below, a deep level stays put while those edges move, so its depth changes by that edge's shift.", "The level (+1/0) is shallow: no deeper state of its electron was found by a search that began in PBEsol, and a hydrogen-like model with a calculated band mass of 0.6 free-electron masses binds it by under 0.01 eV.", "At a charge of +1, it has 8 Ru at 2.71 Å and 6 Hf at 3.10 Å, where Si had 8 Ru at 2.66 Å and 6 Hf at 3.07 Å.", "This method can miss carriers that trap themselves on low-spin Co in its oxides, so it may miss one on Ru here, and a shallow level may in truth be deep. At a charge of −1 the extra electrons spread widely from each of the search's usual starting structures that settled in PBEsol, whose conduction band lies too low. So four distorted starting structures were relaxed again at a k-point where that band lies 0.29 eV higher. None gave a settled structure with those electrons localised in the gap. A DX centre isn't ruled out."], "on_the_method": {"known_error": "Twenty donors' levels were 0.15 eV from measured ones on average, but the seven deeper than 0.1 eV were 0.4 off and the worst 1.4; formation energies were 0.5 eV off for Schottky and Frenkel pairs, nearly all in halides, and a like calculation of neutral oxygen vacancies was 0.8 eV off."}}, "run_times": {"this_property": ["Our DFT code, r²SCAN single point (4 atoms, 6×6×6 k-mesh): 5 s on 4 vCPUs (Intel Xeon).", "Our DFT code, HSE06 single point (4 atoms, 6×6×6 k-mesh): 8 s on 16 vCPUs (Intel Xeon).", "Our DFT code, r²SCAN single point with band energies (4 atoms, 7×7×7 k-mesh, bands at 4 k-points): 5 s on 4 vCPUs (Intel Xeon).", "Our DFT code, r²SCAN DFPT Γ-point phonons, permittivity and Born charges with their ground state (4 atoms, 9×9×9 k-mesh, 14×14×14 k-mesh for the density and further k-points of its own for the field's response): 35 s on 4 vCPUs (AMD EPYC).", "pydefect, finite-size charge corrections, 9 runs: 2 to 5 s each on 4 vCPUs (AMD EPYC), summing to 21 s.", "Its runs, timed or not, include those on the perfect crystal, and any on an element, but not those behind its hull of competing phases."]}}